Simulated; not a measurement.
{"molecule": "B(OMe)3", "what": "The cross section and rate for the ionisation of trimethoxyborane by electrons, with its polarisability, in the gas", "formula": "C3H9BO3", "ligands": {"OMe": "methoxo"}, "about": "Each species is calculated as one molecule in vacuum, in its lowest form found. Molecules are chosen to fill series, and some have never been made.", "series": ["The ions of M(OMe)3, in the gas", "The ions of B(OMe)2X, in the gas", "The ions of BX3, in the gas", "The ions of BH₃₋ₙ(OMe)ₙ, in the gas", "The ions of BMe₃₋ₙ(OMe)ₙ, in the gas", "The ions of BCl₃₋ₙ(OMe)ₙ, in the gas", "The ions of B(OMe)ₙ, in the gas"], "method": {"structure": "The lowest form found of the neutral, a singlet, from starts that the learned potential OrbMol-v2 proposed. It was relaxed in ωB97X-D3(BJ), in PySCF.", "cross_section": "The binary-encounter-Bethe (BEB) model of Kim and Rudd (Phys. Rev. A 50, 3954), a formula with no fitted constant, on the binding and kinetic energies of Hartree–Fock orbitals from PySCF 2.15.1. Those are in def2-TZVP. The level with the largest share (98%) of the orbital that ωB97X-D3(BJ)'s ion lacks is moved to ωB97M-V's vertical ionisation energy, as is any that lies above that, and the others keep Hartree–Fock's energies, which are often too deep. The rates depend strongly on those levels, so they're rougher than the peak. It's the total over all the ions that a collision gives, but leaves out excitation followed by autoionisation. Orbitals of like energies are listed together.", "on_G₀W₀'s_levels": "The same sum, on ωB97X-D3(BJ)'s orbitals in that basis, with their binding energies from PySCF's G₀W₀ (density-fitted, by analytic continuation), and with no level moved. Each estimates a band of the photoelectron spectrum, without spin–orbit coupling, though beyond about 20 eV a real band often breaks up into satellites. Levels that DFT puts deeper than 40 eV only keep DFT's energies, and are marked so. A level's make-up is Löwdin's, in the free atoms' orbitals.", "dipole_and_polarisability": "ωB97M-V without its VV10 term, in PySCF, with all electrons in x2c-TZVPPall and diffuse functions. The polarisability is the electronic part alone, from the dipole in small static fields."}, "checks_against_measurements": ["On 13 measured peak cross sections of main-group molecules (etchants, CO2 and halides of Si, Ga, Ge and Sn), BEB on Hartree–Fock's levels is off by a mean of 1.54 Å² (20.6%), and it misses the limits that were set beforehand (20% in values, 50% in their differences, and 85% of those with the right sign). Its mean signed error is -9.8%, and its largest is 3.71 Å². Its differences between related molecules are 38% off, and 10 of the 11 that are clearly not zero have the right sign. On those 13, BEB on G₀W₀'s levels is off by 22.7%, and misses the limits too. On 7 more (alcohols, oxides of nitrogen and C2H2), which are too few to judge, the two are off by 12.5% and 20.6%, or 16.1% and 19.5% with a rough value for SiMe4.", "The rates, and the cross sections away from the peak, aren't checked.", "On 240 measured photoelectron bands up to 20 eV, of 50 small closed-shell molecules with no metal (matched in order), G₀W₀ is off by a mean of 0.24 eV (1.6%) and at most 1.0 eV, which passes the limit of 3% that was set beforehand. On 58 measured first bands of closed shells, many with heavy atoms, G₀W₀ is off by a mean of 0.15 eV (1.3%) and at most 0.5 eV, which passes the limit of 3% that was set beforehand. Radicals' aren't checked.", "On 16 measured polarisabilities (of hydrides, halides, three metallocenes and OsO4), ωB97M-V is off by a mean of 0.31 Å³ (3.6%), which passes the limit of 6% that was set beforehand, as do its trends. It had no case like this one, so this counts as unchecked."], "vertical_ionisation_energy_eV": {"ωB97M-V": 10.5, "PBE0-D3(BJ)": 10.13, "r²SCAN-D4": 9.78, "B2GP-PLYP-D3(BJ)": 10.54, "CCSD(T)": 10.74}, "Hartree–Fock_orbitals_[binding_eV,kinetic_eV,electrons]": [[12.1, 54.0, 4, "moved to the ionisation energy"], [13.1, 49.7, 4], [13.4, 40.0, 2], [13.7, 51.9, 2], [15.7, 41.1, 2], [16.3, 45.0, 4], [16.6, 35.2, 4], [17.8, 37.8, 2], [18.7, 44.9, 4], [19.7, 49.7, 2], [25.3, 42.6, 6], [36.6, 71.8, 4], [38.0, 67.7, 2], [208.1, 296.6, 2], [306.8, 436.0, 6], [559.3, 794.3, 6]], "BEB_cross_section_Å²": {"12 eV": 0.254, "15 eV": 1.11, "20 eV": 3.59, "30 eV": 8.21, "50 eV": 12.6, "70 eV": 14.0, "100 eV": 14.1, "200 eV": 11.8, "500 eV": 7.18, "1000 eV": 4.42}, "its_peak": {"eV": 86, "Å²": 14.2}, "BEB_rate_coefficient_for_Maxwellian_electrons_m³_per_s": {"kT = 2 eV": {"value": 1.7e-16, "with_the_methods'_highest_and_lowest_ionisation_energies": [1.6e-16, 2.5e-16]}, "kT = 3 eV": {"value": 1.7e-15, "with_the_methods'_highest_and_lowest_ionisation_energies": [1.6e-15, 2.1e-15]}, "kT = 5 eV": {"value": 1.3e-14, "with_the_methods'_highest_and_lowest_ionisation_energies": [1.3e-14, 1.5e-14]}, "kT = 10 eV": {"value": 8e-14, "with_the_methods'_highest_and_lowest_ionisation_energies": [7.9e-14, 8.5e-14]}}, "on_G₀W₀'s_levels": {"G₀W₀_levels_[binding_eV,kinetic_eV,electrons,make-up]": [[10.9, 58.0, 4, "76% O 2p"], [12.0, 54.4, 4, "58% O 2p"], [12.4, 58.6, 2, "66% O 2p"], [12.5, 41.2, 2, "35% O 2p, 26% C 2p"], [14.8, 38.1, 2, "46% C 2p, 26% H 1s"], [15.2, 43.2, 4, "41% C 2p, 35% O 2p"], [15.5, 33.2, 4, "50% C 2p, 25% H 1s"], [16.3, 35.6, 2, "40% O 2p, 32% C 2p"], [17.2, 44.8, 4, "47% O 2p, 28% C 2p"], [18.0, 49.3, 2, "43% O 2p, 25% C 2p"], [22.7, 44.5, 6, "38% C 2s, 30% H 1s"], [31.3, 72.2, 4, "64% O 2s"], [32.5, 67.7, 2, "62% O 2s"], [187.5, 296.1, 2, "99% B 1s", "DFT's"], [280.7, 435.6, 6, "99% C 1s", "DFT's"], [522.9, 793.8, 6, "100% O 1s", "DFT's"]], "BEB_cross_section_Å²": {"12 eV": 0.16, "15 eV": 1.31, "20 eV": 4.42, "30 eV": 9.52, "50 eV": 14.2, "70 eV": 15.6, "100 eV": 15.6, "200 eV": 12.9, "500 eV": 7.81, "1000 eV": 4.79}, "its_peak": {"eV": 84, "Å²": 15.8}, "BEB_rate_coefficient_for_Maxwellian_electrons_m³_per_s": {"kT = 2 eV": 1.9e-16, "kT = 3 eV": 2e-15, "kT = 5 eV": 1.6e-14, "kT = 10 eV": 9.3e-14}, "agreement": "Its first level, at 10.90 eV, is 4% above ωB97M-V's vertical ionisation energy. Its peak is 11% above that on Hartree–Fock's levels, and its rate at kT = 3 eV is 17% above theirs."}, "in_ωB97M-V": {"dipole_moment_D": 0.0, "mean_polarisability_Å³": 9.68}, "atoms_in_ωB97X-D3(BJ)_Å": "B 0.000 0.000 0.000; C 2.315 0.674 0.017; O 1.034 0.666 -0.598; H 2.990 1.262 -0.622; H 2.712 -0.349 0.120; H 2.272 1.132 1.018; C -1.437 0.676 -1.813; O -1.237 -0.010 -0.585; H -2.488 0.541 -2.105; H -0.786 0.273 -2.605; H -1.226 1.752 -1.706; C -0.875 -1.351 1.795; O 0.203 -0.658 1.182; H -0.497 -1.803 2.723; H -1.702 -0.665 2.036; H -1.263 -2.144 1.137", "run_times": ["ωB97X-D3(BJ) relaxations of a neutral species, with its vibrations, and its single points in four functionals and with spin–orbit coupling, and its ions at that structure, its Hartree–Fock orbitals and its dipole in small fields, in PySCF (16 atoms): 525 s on 8 vCPUs (AMD EPYC).", "ωB97X-D3(BJ) single points of a neutral and its cation, with the neutral's Hartree–Fock orbitals and G0W0 levels, in PySCF (16 atoms): 95 s on 4 vCPUs (AMD EPYC)."]}